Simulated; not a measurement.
{"material": "Pd(001) on O-ended PdCoO₂(0001) (delafossite structure)", "family": "metal films on metallic oxides", "design": {"metal": "Pd(001)", "substrate": "PdCoO2(0001):O"}, "interface": "Pd(001) on O-ended PdCoO₂(0001) (delafossite structure)", "metal_structure": "fcc", "model": "A clean film on a clean face, at 0 K. It is strained to a common cell with at least six of its atoms to a layer, and never to a smaller one or a multiple of that, even where the two lattices match, so it usually meets the face at many different sites. The work of adhesion is the work to part them, or twice the metal's surface energy if that is less. The contact angle follows from it by the Young–Dupré equation.", "method": "r²SCAN+rVV10 with PAW at 450 eV, in the DFT code. The learned potential PET-MAD searched for the face's reconstruction and the film's placing, and DFT relaxed the lowest that it found, with the ceramic's lower half held and the film's outer layers rigid. There is no dipole correction. Each material's crystal and surface energy, and an insulator's band edges, were calculated once beforehand, and aren't among this design's timed runs.", "check_against_measurements": {"summary": "No measurement of wetting was found for these crystals, so the values are unchecked. On insulating oxides and halides, the same method's changes were 0.73 J/m² off, against 0.84 for predicting none.", "properties": {}}, "warnings": ["This face's ending names its highest atoms, or an ionic crystal's highest cation, which needn't make up its whole outer plane."], "caution": "Some of these results are doubtful; see the notes after them.", "work_of_adhesion_J_per_m2": 2.48, "work_to_part_J_per_m2": 2.48, "work_to_part_before_sides_relax_J_per_m2": 2.68, "work_to_part_by_PET_MAD_J_per_m2": 1.71, "given_back_as_sides_relax_J_per_m2": {"film": 0.03, "ceramic": 0.17}, "contact_angle_degrees": 80, "metal_surface_energy_J_per_m2": 2.1, "ceramic_surface_energy_mean_of_both_faces_J_per_m2": 2.5, "first_layer_above_highest_ceramic_atom_angstrom": 1.99, "first_layer_to_nearest_ceramic_atom": {"Pd–Pd": {"least_angstrom": 5.93, "mean_angstrom": 6.01, "film_atoms": 11, "film_atoms_near_the_least": 11, "near_means_within_angstrom": 0.35}, "Pd–O": {"least_angstrom": 2.05, "mean_angstrom": 2.19, "film_atoms": 11, "film_atoms_near_the_least": 11, "near_means_within_angstrom": 0.35}, "Pd–Co": {"least_angstrom": 2.99, "mean_angstrom": 3.16, "film_atoms": 11, "film_atoms_near_the_least": 11, "near_means_within_angstrom": 0.35}}, "in_the_top_angstrom_of_a_cell_of_the_bare_face": "1 O and 1 Co", "area_angstrom2": 82.3, "film_principal_strains": [0.0225, -0.034], "angle_as_laid_between_film_shortest_in_plane_bond_and_face_shortest_repeat_degrees": 13.9, "k_mesh": [3, 3, 1], "crystals": ["PdCoO₂ is indexed in R-3m, with a = 2.814 Å, c = 17.721 Å, as DFT relaxed it. It started from the Materials Project's entry mp-18919, which PET-MAD relaxed first."], "structure_relaxed_by_PET_MAD": {"cell_angstrom": [[-8.441, 0.0, 0.0], [2.814, -9.747, 0.0], [0.0, 0.0, 28.827]], "elements": ["Pd", "Pd", "Pd", "Pd", "Pd", "Pd", "Pd", "Pd", "Pd", "Pd", "Pd", "Pd", "O", "O", "O", "O", "O", "O", "O", "O", "O", "O", "O", "O", "Co", "Co", "Co", "Co", "Co", "Co", "Co", "Co", "Co", "Co", "Co", "Co", "O", "O", "O", "O", "O", "O", "O", "O", "O", "O", "O", "O", "Pd", "Pd", "Pd", "Pd", "Pd", "Pd", "Pd", "Pd", "Pd", "Pd", "Pd", "Pd", "O", "O", "O", "O", "O", "O", "O", "O", "O", "O", "O", "O", "Co", "Co", "Co", "Co", "Co", "Co", "Co", "Co", "Co", "Co", "Co", "Co", "O", "O", "O", "O", "O", "O", "O", "O", "O", "O", "O", "O", "Pd", "Pd", "Pd", "Pd", "Pd", "Pd", "Pd", "Pd", "Pd", "Pd", "Pd", "Pd", "Pd", "Pd", "Pd", "Pd", "Pd", "Pd", "Pd", "Pd", "Pd", "Pd", "Pd", "Pd", "Pd", "Pd", "Pd", "Pd", "Pd", "Pd", "Pd", "Pd", "Pd", "Pd", "Pd", "Pd", "Pd", "Pd", "Pd", "Pd", "Pd", "Pd", "Pd", "Pd"], "positions_angstrom": [[-2.811, -6.494, 5.5], [-4.218, -4.057, 5.5], [-5.625, -1.62, 5.5], [0.003, -6.494, 5.5], [-1.404, -4.057, 5.5], [-2.811, -1.62, 5.5], [-1.404, -8.931, 5.5], [-5.625, -6.494, 5.5], [-7.032, -4.057, 5.5], [0.003, -1.62, 5.5], [1.41, -8.931, 5.5], [-4.218, -8.931, 5.5], [-2.813, -6.498, 7.548], [-4.22, -4.061, 7.548], [-5.627, -1.624, 7.548], [0.001, -6.498, 7.548], [-1.406, -4.061, 7.548], [-2.813, -1.624, 7.548], [-1.406, -8.934, 7.548], [-5.627, -6.498, 7.548], [-7.034, -4.061, 7.548], [0.001, -1.624, 7.548], [1.407, -8.934, 7.548], [-4.22, -8.934, 7.548], [-4.22, -7.31, 8.507], [-5.627, -4.873, 8.507], [-7.034, -2.436, 8.507], [-1.406, -7.31, 8.507], [-2.813, -4.873, 8.507], [-4.22, -2.436, 8.507], [-2.813, -9.747, 8.507], [1.407, -7.31, 8.507], [0.0, -4.873, 8.507], [-1.406, -2.436, 8.507], [0.0, -9.747, 8.507], [-5.627, -9.747, 8.507], [-4.221, -5.686, 9.472], [-5.627, -3.249, 9.472], [-7.034, -0.812, 9.472], [-1.407, -5.686, 9.472], [-2.814, -3.249, 9.472], [-4.22, -0.812, 9.472], [-2.814, -8.123, 9.472], [1.407, -5.686, 9.472], [0.0, -3.249, 9.472], [-1.407, -0.812, 9.472], [0.0, -8.123, 9.472], [-5.627, -8.123, 9.472], [-4.211, -5.68, 11.471], [-5.625, -3.251, 11.469], [-7.047, -0.815, 11.469], [-1.399, -5.688, 11.465], [-2.81, -3.249, 11.467], [-4.232, -0.815, 11.465], [-2.819, -8.124, 11.466], [1.42, -5.688, 11.468], [0.001, -3.253, 11.469], [-1.411, -0.81, 11.466], [-0.002, -8.125, 11.463], [-5.625, -8.115, 11.469], [-4.196, -5.672, 13.461], [-5.621, -3.249, 13.457], [-7.062, -0.816, 13.456], [-1.389, -5.693, 13.448], [-2.804, -3.243, 13.453], [-4.245, -0.814, 13.447], [-2.824, -8.127, 13.45], [1.438, -5.689, 13.454], [0.003, -3.256, 13.456], [-1.418, -0.803, 13.448], [-0.004, -8.126, 13.444], [-5.62, -8.103, 13.455], [-2.791, -6.508, 14.413], [-4.207, -4.046, 14.421], [-5.65, -1.622, 14.415], [0.02, -6.512, 14.408], [-1.398, -4.069, 14.413], [-2.831, -1.603, 14.405], [-1.417, -8.937, 14.409], [-5.6, -6.489, 14.428], [-7.025, -4.069, 14.416], [-0.022, -1.624, 14.42], [1.401, -8.921, 14.408], [-4.231, -8.935, 14.417], [-4.168, -7.327, 15.391], [-5.595, -4.836, 15.385], [-7.076, -2.462, 15.375], [-1.375, -7.34, 15.373], [-2.784, -4.879, 15.361], [-4.234, -2.381, 15.375], [-2.861, -9.768, 15.379], [1.447, -7.296, 15.378], [0.016, -4.91, 15.367], [-1.437, -2.432, 15.355], [-0.012, -9.714, 15.371], [-5.66, -9.74, 15.381], [-0.68, -8.47, 17.372], [-4.169, -1.594, 17.393], [-1.616, -2.365, 17.405], [-2.569, -4.902, 17.408], [-3.323, -7.489, 17.402], [-3.8, -10.148, 17.41], [-5.141, -4.234, 17.412], [-6.003, -6.839, 17.414], [1.949, -9.518, 17.39], [-7.475, -2.99, 17.409], [0.003, -5.613, 17.39], [0.93, -7.623, 19.404], [0.228, -10.277, 19.34], [0.008, -1.379, 19.408], [-0.813, -4.017, 19.41], [-1.596, -6.695, 19.343], [-2.298, -9.355, 19.402], [-3.375, -3.216, 19.404], [-4.198, -5.859, 19.41], [-4.91, -8.495, 19.405], [-5.882, -2.285, 19.424], [-6.744, -4.948, 19.423], [-0.687, -8.488, 21.381], [-4.268, -1.4, 21.381], [-1.711, -2.286, 21.381], [-2.478, -4.944, 21.381], [-3.245, -7.602, 21.381], [-4.013, -10.26, 21.381], [-5.036, -4.058, 21.381], [-5.803, -6.716, 21.381], [1.87, -9.374, 21.381], [-7.594, -3.172, 21.381], [0.08, -5.83, 21.381], [0.975, -7.602, 23.327], [0.208, -10.26, 23.327], [-0.048, -1.4, 23.327], [-0.815, -4.058, 23.327], [-1.583, -6.716, 23.327], [-2.35, -9.374, 23.327], [-3.373, -3.172, 23.327], [-4.141, -5.83, 23.327], [-4.908, -8.488, 23.327], [-5.931, -2.286, 23.327], [-6.698, -4.944, 23.327]]}, "structure_relaxed_by_DFT": {"cell_angstrom": [[-8.441, 0.0, 0.0], [2.814, -9.747, 0.0], [0.0, 0.0, 28.827]], "elements": ["Pd", "Pd", "Pd", "Pd", "Pd", "Pd", "Pd", "Pd", "Pd", "Pd", "Pd", "Pd", "O", "O", "O", "O", "O", "O", "O", "O", "O", "O", "O", "O", "Co", "Co", "Co", "Co", "Co", "Co", "Co", "Co", "Co", "Co", "Co", "Co", "O", "O", "O", "O", "O", "O", "O", "O", "O", "O", "O", "O", "Pd", "Pd", "Pd", "Pd", "Pd", "Pd", "Pd", "Pd", "Pd", "Pd", "Pd", "Pd", "O", "O", "O", "O", "O", "O", "O", "O", "O", "O", "O", "O", "Co", "Co", "Co", "Co", "Co", "Co", "Co", "Co", "Co", "Co", "Co", "Co", "O", "O", "O", "O", "O", "O", "O", "O", "O", "O", "O", "O", "Pd", "Pd", "Pd", "Pd", "Pd", "Pd", "Pd", "Pd", "Pd", "Pd", "Pd", "Pd", "Pd", "Pd", "Pd", "Pd", "Pd", "Pd", "Pd", "Pd", "Pd", "Pd", "Pd", "Pd", "Pd", "Pd", "Pd", "Pd", "Pd", "Pd", "Pd", "Pd", "Pd", "Pd", "Pd", "Pd", "Pd", "Pd", "Pd", "Pd", "Pd", "Pd", "Pd", "Pd"], "positions_angstrom": [[-2.811, -6.494, 5.5], [-4.218, -4.057, 5.5], [-5.625, -1.62, 5.5], [0.003, -6.494, 5.5], [-1.404, -4.057, 5.5], [-2.811, -1.62, 5.5], [-1.404, -8.931, 5.5], [-5.625, -6.494, 5.5], [-7.032, -4.057, 5.5], [0.003, -1.62, 5.5], [1.41, -8.931, 5.5], [-4.218, -8.931, 5.5], [-2.813, -6.498, 7.548], [-4.22, -4.061, 7.548], [-5.627, -1.624, 7.548], [0.001, -6.498, 7.548], [-1.406, -4.061, 7.548], [-2.813, -1.624, 7.548], [-1.406, -8.934, 7.548], [-5.627, -6.498, 7.548], [-7.034, -4.061, 7.548], [0.001, -1.624, 7.548], [1.407, -8.934, 7.548], [-4.22, -8.934, 7.548], [-4.22, -7.31, 8.507], [-5.627, -4.873, 8.507], [-7.034, -2.436, 8.507], [-1.406, -7.31, 8.507], [-2.813, -4.873, 8.507], [-4.22, -2.436, 8.507], [-2.813, -9.747, 8.507], [1.407, -7.31, 8.507], [0.0, -4.873, 8.507], [-1.406, -2.436, 8.507], [0.0, -9.747, 8.507], [-5.627, -9.747, 8.507], [-4.221, -5.686, 9.472], [-5.627, -3.249, 9.472], [-7.034, -0.812, 9.472], [-1.407, -5.686, 9.472], [-2.814, -3.249, 9.472], [-4.22, -0.812, 9.472], [-2.814, -8.123, 9.472], [1.407, -5.686, 9.472], [0.0, -3.249, 9.472], [-1.407, -0.812, 9.472], [0.0, -8.123, 9.472], [-5.627, -8.123, 9.472], [-4.209, -5.677, 11.47], [-5.624, -3.246, 11.469], [-7.044, -0.811, 11.467], [-1.397, -5.685, 11.466], [-2.81, -3.244, 11.468], [-4.228, -0.81, 11.466], [-2.816, -8.121, 11.466], [1.422, -5.683, 11.469], [0.002, -3.248, 11.467], [-1.41, -0.805, 11.466], [0.002, -8.119, 11.465], [-5.622, -8.112, 11.469], [-4.196, -5.668, 13.461], [-5.621, -3.244, 13.458], [-7.055, -0.81, 13.455], [-1.386, -5.686, 13.451], [-2.804, -3.235, 13.455], [-4.24, -0.808, 13.45], [-2.82, -8.123, 13.451], [1.437, -5.682, 13.458], [0.007, -3.248, 13.455], [-1.413, -0.796, 13.451], [0.001, -8.119, 13.448], [-5.618, -8.1, 13.456], [-2.789, -6.503, 14.414], [-4.208, -4.043, 14.422], [-5.643, -1.617, 14.415], [0.022, -6.501, 14.411], [-1.395, -4.061, 14.414], [-2.825, -1.6, 14.41], [-1.412, -8.932, 14.406], [-5.601, -6.484, 14.425], [-7.023, -4.06, 14.42], [-0.013, -1.618, 14.419], [1.408, -8.917, 14.411], [-4.225, -8.93, 14.416], [-4.173, -7.321, 15.396], [-5.599, -4.836, 15.396], [-7.066, -2.448, 15.391], [-1.377, -7.332, 15.384], [-2.788, -4.875, 15.364], [-4.232, -2.384, 15.389], [-2.852, -9.76, 15.39], [1.447, -7.29, 15.39], [0.017, -4.896, 15.384], [-1.428, -2.425, 15.364], [-0.01, -9.711, 15.382], [-5.65, -9.735, 15.393], [-0.678, -8.487, 17.356], [-4.201, -1.49, 17.374], [-1.681, -2.336, 17.399], [-2.53, -4.927, 17.397], [-3.278, -7.534, 17.372], [-3.881, -10.203, 17.38], [-5.091, -4.135, 17.391], [-5.926, -6.786, 17.382], [1.911, -9.47, 17.374], [-7.553, -3.094, 17.396], [0.017, -5.736, 17.377], [0.958, -7.611, 19.357], [0.22, -10.265, 19.329], [-0.005, -1.385, 19.364], [-0.808, -4.042, 19.368], [-1.598, -6.722, 19.331], [-2.33, -9.374, 19.358], [-3.384, -3.203, 19.366], [-4.189, -5.859, 19.363], [-4.908, -8.496, 19.364], [-5.908, -2.291, 19.375], [-6.722, -4.948, 19.376], [-0.688, -8.494, 21.311], [-4.269, -1.405, 21.311], [-1.711, -2.291, 21.311], [-2.479, -4.949, 21.311], [-3.246, -7.608, 21.311], [-4.013, -10.266, 21.311], [-5.037, -4.063, 21.311], [-5.804, -6.722, 21.311], [1.87, -9.38, 21.311], [-7.594, -3.177, 21.311], [0.079, -5.835, 21.311], [0.974, -7.608, 23.257], [0.207, -10.266, 23.257], [-0.049, -1.405, 23.257], [-0.816, -4.063, 23.257], [-1.583, -6.722, 23.257], [-2.351, -9.38, 23.257], [-3.374, -3.177, 23.257], [-4.141, -5.835, 23.257], [-4.909, -8.494, 23.257], [-5.932, -2.291, 23.257], [-6.699, -4.949, 23.257]]}, "notes_on_the_results": {"known_limit": "There is no Hubbard U, and no spin unless the metal is a magnet, so the oxide's metal ions at the cut face may be poorly described. "}, "run_times": ["search of a film's placings with PET-MAD (140 atoms): 76 s on 16 vCPUs (Intel Xeon).", "r²SCAN+rVV10 relaxation of a slab, 5 runs (44 to 140 atoms): 50 to 627 s each on 16 vCPUs (AMD EPYC, Intel Xeon)."]}